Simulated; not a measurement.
{"formula": "Ag2Te2O7", "space_group": "Imma", "property": "optical response and colour of a metal", "method": {"name": "r²SCAN", "program": "dft", "known_error": "In our tests on 21 metals, its reflectance near 633 nm missed the measured one by 4 percentage points in the median, but by 19 to 28 in copper, TiN and AuAl₂, and in an earlier test by 38 in VN."}, "notes": ["The spectrum is that of independent particles, without local fields or spin–orbit coupling. The free electrons' damping isn't calculated, but taken as 0.1 eV. The transitions between bands are smeared by 0.1 eV, and their lifetimes, which would smooth peaks and dips, are left out.", "A reflectance is a flat surface's at normal incidence, and the colour is that of its mirror reflection in daylight. They and ε are means over polarisations. The film is free-standing and has that mean ε, and the sunlight is AM1.5G. The sphere is far smaller than the wavelength, and a value for a range is a mean over photon energy.", "The remaining notes are on the crystal's structure and ground state.", "r²SCAN puts Cu's and Ag's filled d levels too high, so such a compound's gap is typically 0.8 to 1.5 eV too narrow, and can close."], "caution": "Some of these results are doubtful; see the notes after them.", "values": {"unscreened_plasma_energy_of_free_electrons_eV": null, "polarisation_of_plasmon_and_onset": "none, as they are those of the mean ε", "lowest_plasmon_eV": null, "interband_onset_eV": null, "reflectance_percent": {"450 nm": 15, "550 nm": 15, "633 nm": 14, "650 nm": 14}, "permittivity_at_633_nm": {"ε1": 4.3, "ε2": 1.4}, "interband_ε2": {"0.5 eV": 6.7, "0.75 eV": 4.3, "1 eV": 3.3, "1.25 eV": 2.6, "1.5 eV": 1.9, "2 eV": 1.4, "3 eV": 1.9, "5 eV": 1.5}, "colour_CIELAB": {"L*": 45, "a*": -3, "b*": -1, "C*": 3}, "sunlight_absorbed_by_an_opaque_piece_percent": 84, "daylight_through_a_10_nm_film_percent": 82, "width_of_hyperbolic_range_eV": 0.0, "absorption_of_a_small_sphere_in_water_um2_per_um3": {"400 to 700 nm": 6.7, "700 to 1350 nm": 5.2}, "mean_interband_ε2_from_800_to_2500_nm": 3.5}, "structure": {"cell": {"a": 7.299, "b": 10.229, "c": 7.578}, "sites": [["Ag", "4a", 0, 0, 0], ["Ag", "4c", 0.25, 0.25, 0.25], ["Te", "4b", 0, 0, 0.5], ["Te", "4d", 0.25, 0.25, 0.75], ["O", "4e", 0, 0.25, 0.8394], ["O", "8h", 0, 0.0837, 0.2826], ["O", "16j", 0.2023, 0.1205, 0.5731]], "relaxed_in": "r²SCAN", "starting_structure": "a calculated one from the Materials Project"}, "ground_state": {"method": "r²SCAN", "program": "dft", "energy_above_hull_meV_per_atom": 0, "magnetic_order": "none"}, "notes_on_the_results": {"notes": ["In this method it is a semimetal, whose few free carriers depend on how the Fermi level is smeared. Their plasma energy comes out about 0.5 eV (0.5 along a, 0.6 along b and 0.4 along c), which is too rough to count as a value, and the plasmon gets none either.", "Up to 8 eV, the mean ε₂ of the transitions between bands has local peaks of 6.8 at 0.5 eV and 2.0 at 3.2 eV. It is already over 1 at 0.3 eV, the lowest energy that is looked at, so no onset is given.", "Between 0.5 and 5 eV, a small sphere of it in water absorbs with its most prominent peak at 4.36 eV, where its cross-section for each volume is 14 μm² per μm³ and ε is 3.3 + 1.9i for the polarisation that absorbs most. The sphere's plasmon needs ε₁ near −3.5 and a small ε₂.", "The remaining notes are on the crystal's structure and ground state.", "Spin–orbit coupling takes the ground state's density of states at the Fermi level from 0.09 to 0.04 per eV per atom."]}, "run_times": {"this_property": ["r²SCAN single point with independent-particle optics (22 atoms, 192 k-points, 89 empty bands): 19 min on 16 vCPUs (AMD EPYC)."]}}